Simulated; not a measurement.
{"formula": "Rh8SnGe2", "space_group": "Immm", "property": "Bader charges", "method": {"name": "r²SCAN, with Bader's analysis of the density", "program": "our DFT code", "known_error": "In our tests on over 100 crystals, our DFT code's and VASP's mean charges of an element differed by 0.01 e in the median, and by about 0.3 e at most, in perchlorates, where our DFT code's match a calculation with all the electrons."}, "notes": ["Sites are numbered by element in the order of the structure's list, and are given only where an element's atoms differ by 0.05 e or more.", "A Bader charge is not an oxidation state: in a salt it's usually smaller, and in an alloy it also counts how the atoms share the space.", "Our own script averages the atoms' charges, and gives any maximum of the density on a bond between two like atoms of a non-metal or metalloid to those atoms.", "Electrons between the atoms, as in an electride, count as an atom's unless the density has a maximum there.", "The values leave out spin–orbit coupling."], "values": {"mean_charges_e": {"Rh": -0.23, "Sn": 0.92, "Ge": 0.45}, "charges_of_unlike_sites_e": {"Rh1": -0.19, "Rh2": -0.18, "Rh3": -0.27}, "mean_basin_volumes_Å3": {"Rh": 15.5, "Sn": 13.9, "Ge": 12.0}}, "structure": {"cell": {"a": 4.02, "b": 6.647, "c": 12.116}, "sites": [["Rh", "4g", 0, 0.3008, 0], ["Rh", "4i", 0, 0, 0.1485], ["Rh", "8l", 0, 0.221, 0.3334], ["Sn", "2b", 0, 0.5, 0.5], ["Ge", "4j", 0.5, 0, 0.3144]], "relaxed_in": "r²SCAN", "starting_structure": "a calculated one from the Alexandria database"}, "ground_state": {"method": "r²SCAN", "program": "our DFT code", "energy_above_hull_meV_per_atom": 89, "magnetic_order": "none"}, "run_times": {"this_property": ["Our DFT code, r²SCAN single point with Bader charges (11 atoms, 540 k-points): 68 s on 4 vCPUs (Intel Xeon)."]}}